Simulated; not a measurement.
{"formula": "PaBr11", "space_group": "P-1", "property": "band gap under pressure", "method": {"name": "r²SCAN+rVV10, from cells of slightly less and more volume with the shape and atoms relaxed, at 0 K", "program": "dft", "known_error": "In our tests of r²SCAN on nine mostly stiff crystals without moments, the gap's dE/d ln V was on average 1.0 eV from the measured one and its dE/dP 7 meV per GPa, though a soft crystal's error per GPa can be many times that."}, "notes": ["Its molecules, chains or layers are only weakly bound to one another, so the modulus, and any slope per GPa, is rough.", "The slopes leave out spin–orbit coupling, which can change them.", "The remaining notes are on the crystal's structure and ground state.", "Few compounds of Pa have been made, so a missing competing phase is likelier than usual.", "Where empty 5f levels set the gap, that in r²SCAN+rVV10 can be far narrower than a hybrid functional's, and we haven't tested it against measurement."], "caution": "Some of these results are doubtful; see the notes after them.", "structure": {"cell": {"a": 7.16, "b": 7.524, "c": 8.421, "alpha": 93.13, "beta": 92.68, "gamma": 70.13}, "sites": [["Pa", "1a", 0, 0, 0], ["Br", "1g", 0, 0.5, 0.5], ["Br", "2i", 0.1367, 0.9335, 0.2994], ["Br", "2i", 0.2471, 0.1909, 0.9585], ["Br", "2i", 0.2817, 0.6586, 0.9], ["Br", "2i", 0.3375, 0.2595, 0.5729], ["Br", "2i", 0.4778, 0.7133, 0.6555]], "relaxed_in": "r²SCAN+rVV10", "starting_structure": "a guess, made by putting other elements into another crystal's structure, and relaxing or resizing it with learned potentials"}, "values": {"gap_slope_with_pressure_meV_per_GPa": -17.8, "gap_slope_with_log_volume_eV": 0.2, "least_direct_gap_slope_with_log_volume_eV": 0.38, "hydrostatic_bulk_modulus_GPa": 11.1}, "ground_state": {"method": "r²SCAN+rVV10", "program": "dft", "energy_above_hull_meV_per_atom": 15, "band_gap_eV": 1.96, "band_gap_with_spin_orbit_eV": 1.86, "magnetic_order": "none"}, "notes_on_the_results": {"notes": ["With 2% less and more volume (steps of 0.02 in ln V), and the shape and atoms relaxed, the pressure changes by +0.24 and −0.20 GPa, which is a bulk modulus of 11.1 GPa. Each 1% of volume changes a by 0.26%, b by 0.42% and c by 0.32%, and the angles too.", "The r²SCAN+rVV10 gap changes by −4 meV when squeezed and by +4 meV when stretched, so dE/d ln V is 0.20 eV and dE/dP is −17.8 meV per GPa.", "The least direct gap changes by −11 meV when squeezed and by +4 meV when stretched, so its dE/d ln V is 0.38 eV and its dE/dP is −34.1 meV per GPa. The two sides differ, so that slope is rough.", "A slope of under 1 eV in the volume is within the method's error, so even its sign is unsure.", "The remaining notes are on the crystal's structure and ground state.", "The crystal's relaxation moved far from the starting structure."]}, "run_times": {"this_property": ["r²SCAN+rVV10 relaxation in a fixed cell, 11 runs (12 atoms, 120 k-points): from 18 s (1 step) to 70 s (6 steps) on 16 vCPUs (Intel Xeon), summing to 7.4 min.", "r²SCAN+rVV10 single point with band energies, 3 runs (12 atoms, 24 k-points, bands at 51 k-points): 9 to 18 s each on 16 vCPUs (Intel Xeon), summing to 39 s.", "Together these used 2.2 vCPU-hours."]}}